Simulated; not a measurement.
{"formula": "BaZnIn4", "space_group": "Cmcm", "property": "plasma frequency and Fermi velocity", "method": {"name": "r²SCAN", "program": "The DFT code and BoltzTraP2 26.3.1", "known_error": "In our tests on 28 metals, its plasma frequencies missed the measured ones by 13% in the median and were mostly too high, most of all in the magnets Fe and FeSn, at 1.7 and 2.6 times the measured."}, "notes": ["BoltzTraP2 interpolated the bands from 16072 irreducible k-points. The sums over the Fermi surface are at 300 K, without spin–orbit coupling. The plasma frequency is Drude's, unscreened. All electrons are taken to have one mean free path λ, which isn't calculated. Correlations that make electrons heavier are left out."], "values": {"plasma_frequency_eV": 4.57, "rms_fermi_velocity_1e5_m_per_s": 7.67, "resistivity_times_mean_free_path_1e-16_ohm_m2": 19.2, "lowest_plasma_frequency_eV": 3.79, "highest_plasma_frequency_eV": 5.15, "resistivity_times_mean_free_path_along_best_axis_1e-16_ohm_m2": 15.9, "resistivity_times_mean_free_path_along_worst_axis_1e-16_ohm_m2": 26.1}, "structure": {"cell": {"a": 4.743, "b": 18.068, "c": 7.567}, "sites": [["Ba", "4c", 0, 0.3814, 0.25], ["Zn", "4c", 0, 0.7275, 0.25], ["In", "4a", 0, 0, 0], ["In", "4c", 0, 0.5725, 0.25], ["In", "8f", 0, 0.1826, 0.0537]], "relaxed_in": "r²SCAN", "starting_structure": "a calculated one from the Alexandria database"}, "ground_state": {"method": "r²SCAN", "program": "dft", "energy_above_hull_meV_per_atom": 93, "magnetic_order": "none"}, "notes_on_the_results": {"notes": ["The plasma frequency is 5.15 eV along a, 4.68 along c and 3.79 along b, with a root mean square of 4.57. On their own k-mesh, these sums have 0.37 states per eV and atom at the Fermi level.", "The resistivity times λ is 15.9 × 10⁻¹⁶ Ω m² along a, 18.2 along c and 26.1 along b, with a harmonic mean of 19.2."]}, "run_times": {"this_property": ["r²SCAN single point with band energies, 21 runs (12 atoms, 160 k-points): from 9 s (bands at 51 k-points) to 1.8 min (bands at 2,296 k-points) on 16 vCPUs, summing to 20 min.", "BoltzTraP2, band interpolation and Boltzmann transport, 5 runs (12 atoms, 7 bands): from 4 s (51 irreducible k-points) to 24 s (2,090 irreducible k-points) on 4 vCPUs (AMD EPYC), summing to 51 s.", "BoltzTraP2, band interpolation and Boltzmann transport, 2 runs (12 atoms, 7 bands): 2.0 min (5,800 irreducible k-points) and 19 min (16,072 irreducible k-points) on 32 vCPUs.", "Together these used 17 vCPU-hours."]}}